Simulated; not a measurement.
{"formula": "Pd2ZrAl", "space_group": "Fm-3m", "property": "thermal expansion", "method": {"name": "harmonic phonons by finite displacements in r²SCAN", "program": "Our DFT code for the forces and phonopy 4.13 for the interpolation, with our own scripts for the force constants and sums", "known_error": "In our tests of r²SCAN, 11 of 136 crystals with a measured structure had an imaginary mode, and in 7 crystals whose lowest mode was at 20i to 73i cm⁻¹, VASP's lay within 9 cm⁻¹ of it."}, "notes": ["The electrons are smeared by 0.15 eV, which weakens any anomaly that comes from the Fermi surface.", "In a metal an imaginary mode can depend on the functional: in our test on a compound without moments, one of about 70i cm⁻¹ in r²SCAN was a real 75 in PBEsol.", "The k-points can move a metal's low modes far: in our tests a denser mesh raised one by half in one metal, and made a large imaginary one real in another.", "Wavevectors q are in the reciprocal axes of the conventional cell.", "The remaining notes are on the crystal's structure and ground state.", "A real form can lie above another if it is made at high pressure or temperature. DFT can also misrank two forms, as r²SCAN puts rutile above anatase, and hcp Co above bcc."], "caution": "The crystal's structure or ground state is in some doubt; see the notes after the results.", "values": {"mean_linear_expansion_at_300_K_1e-6_per_K": null}, "structure": {"cell": {"a": 6.423}, "sites": [["Pd", "8c", 0.25, 0.25, 0.25], ["Zr", "4a", 0, 0, 0], ["Al", "4b", 0.5, 0.5, 0.5]], "relaxed_in": "r²SCAN", "starting_structure": "a calculated one from the Materials Project"}, "ground_state": {"method": "r²SCAN", "program": "our DFT code", "energy_above_hull_meV_per_atom": 27, "magnetic_order": "none"}, "notes_on_the_results": {"notes": ["No expansion was calculated, since the quasi-harmonic approximation needs every phonon to be real.", "There are imaginary modes at 1 of the 6 wavevectors that were calculated. The lowest calculated mode is 16i cm⁻¹ at q = (1/2, 1/2, 0). It has 77% of its kinetic energy on Pd and 19% on Zr, and moves the atoms mostly across the wavevector. Pd moves furthest. So the crystal, as calculated, would probably distort at 0 K, unless zero-point motion prevents it. Heat can make such a structure stable, which harmonic phonons can't show.", "The remaining notes are on the crystal's structure and ground state.", "The crystal lies 27 meV per atom above another structure of this formula, one from OQMD in space group P6_3/mmc."]}, "run_times": {"this_property": ["Our DFT code, r²SCAN single point, 2 runs (4 atoms): 8 s (3,456 k-points) and 15 s (20×20×20 k-mesh) on 4 vCPUs (AMD EPYC).", "Our DFT code, r²SCAN single point, 15 runs: from 23 s (4 atoms, 3,456 k-points) to 3.1 min (8 atoms, 4,000 k-points) on 16 vCPUs, summing to 24 min.", "phonopy, phonon spectrum and thermal properties from given force constants (4 atoms): 2 s on 4 vCPUs (AMD EPYC).", "phonopy, phonon density of states from given force constants (4 atoms): 2 s on 4 vCPUs (AMD EPYC).", "Together these used 6.3 vCPU-hours."]}}